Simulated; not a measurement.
{"formula": "Ga2SiS", "space_group": "I-42d", "property": "point defect", "of": {"defect": "interstitial H"}, "method": {"name": "HSE06 supercell at one k-point, with the atoms held where r²SCAN left them after a search in PBEsol, and corrected for its size", "program": "VASP 6.6.1, with our DFT code for the band gap and the permittivities, and pydefect 0.10.1 for the correction", "known_error": "Hydrogen's levels were 0.09 eV from measured ones on average in eight semiconductors."}, "notes": ["Charges from +1 to −1 were calculated, in a supercell of 48 atoms whose images lie 10.4 Å apart. There, at one mean-value k-point, away from Γ, VASP relaxed twelve defect structures with PBEsol, and then, with r²SCAN, the best at each charge that the defect held. A relaxation stops, often at its first step in the second functional, once it is predicted to gain under 4 meV more in the first or 8 meV in the second, and that gain is counted. One that runs out of steps may have up to 50 meV left. The size correction (after Kumagai and Oba) uses a static permittivity of 13.5 to 14.8 by axis.", "Only its likeliest places were calculated, so a lower one may have been missed. Only the nearest neighbours are listed, so longer bonds may be left out.", "The remaining notes are on the crystal's structure and ground state.", "The gap in r²SCAN is typically 20 to 30% too narrow, by our tests."], "structure": {"cell": {"a": 5.536, "c": 11.236}, "sites": [["Ga", "8d", 0.2392, 0.25, 0.125], ["Si", "4a", 0, 0, 0], ["S", "4b", 0, 0, 0.5]], "relaxed_in": "r²SCAN", "starting_structure": "a calculated one from the Alexandria database"}, "values": {"host_band_gap_eV": 2.12, "stable_charges": [1, -1], "transition_levels": [{"charges": "+1/-1", "above_valence_band_eV": 1.38, "below_conduction_band_eV": 0.74}]}, "ground_state": {"method": "r²SCAN", "program": "our DFT code", "energy_above_hull_meV_per_atom": 51, "magnetic_order": "none"}, "notes_on_the_results": {"notes": ["VASP then ran HSE06 on four of the defect's structures and on the perfect cell, with the atoms held. Those are the states that were stable in r²SCAN or might become so, and the hybrid hasn't tested any other charge. The valence-band top is the perfect cell's highest level, moved by r²SCAN's step from its k-point to the true top, and the gap of 2.1 eV is HSE06's by our DFT code.", "As the Fermi level rises through the gap, the defect's charge goes from +1 to −1. (+1/−1) lies 1.38 eV above the valence-band top and 0.74 eV below the conduction-band bottom. It takes more than one electron at once (negative U), and there the charge 0 lies 0.52 eV higher.", "Counting from the valence-band top, the study from r²SCAN's energies, in the same gap, has (+1/−1) at 1.31 eV.", "At a charge of +1, it has 1 Si at 1.55 Å and 1 Ga at 1.71 Å. At a charge of −1, it has 2 Ga at 1.70 to 1.89 Å."]}, "run_times": {"this_property": ["Our DFT code, r²SCAN single point (8 atoms, 75 k-points): 6 s on 4 vCPUs (AMD EPYC).", "Our DFT code, HSE06 single point with band energies (8 atoms, 75 k-points, bands at 2 k-points): 42 s on 16 vCPUs (AMD EPYC).", "Our DFT code, r²SCAN single point with band energies (8 atoms, 147 k-points, bands at 4 k-points): 6 s on 4 vCPUs (Intel Xeon 6975P-C).", "Our DFT code, r²SCAN DFPT Γ-point phonons, permittivity and Born charges with their ground state (8 atoms, 5×5×5 k-mesh, 9×9×9 k-mesh for the density and further k-points of its own for the field's response): 46 s on 16 vCPUs (AMD EPYC).", "pydefect, finite-size charge corrections, 17 runs: 2 to 3 s each on 4 vCPUs, summing to 38 s.", "Its runs, timed or not, include those on the perfect crystal, and the semilocal search for the defect's structures."]}}